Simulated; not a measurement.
{"formula": "RuIr6Cu", "space_group": "P4/mmm", "property": "electric field gradients and quadrupole couplings", "method": {"name": "r²SCAN", "program": "dft", "known_error": "These runs use's own PAW data, which differ from the ground state's."}, "notes": ["The gradients are for atoms at rest. Vzz is the tensor's principal value of largest size. A coupling is the size of eQVzz/h, for the isotope's tabulated quadrupole moment Q (Stone, IAEA, INDC(NDS)-0833, 2021). A site's number counts its element's sites in the structure's order.", "Spin–orbit coupling is left out, which can move the gradients at and beside Ir. In our tests it moved some heavy elements' by next to nothing, and Bi's in Bi₂Se₃ by over half."], "caution": "Some of these results are doubtful; see the notes after them.", "values": {"sites": {"Ru": {"Vzz_1e21_V_per_m2": -0.63, "asymmetry": 0.0, "isotope": "101Ru", "quadrupole_coupling_size_MHz": 7.05, "highest_NQR_line_MHz": 2.12}, "Ir1": {"Vzz_1e21_V_per_m2": -2.15, "asymmetry": 0.0, "Vzz_axis": "along c", "isotope": "191Ir", "quadrupole_coupling_size_MHz": 42.4, "highest_NQR_line_MHz": 21.2}, "Ir2": {"Vzz_1e21_V_per_m2": -7.38, "asymmetry": 0.0, "Vzz_axis": "along c", "isotope": "191Ir", "quadrupole_coupling_size_MHz": 146, "highest_NQR_line_MHz": 72.8}, "Ir3": {"Vzz_1e21_V_per_m2": -5.91, "asymmetry": 0.23, "Vzz_axis": "at right angles to c", "isotope": "191Ir", "quadrupole_coupling_size_MHz": 117, "highest_NQR_line_MHz": 58.8}, "Cu": {"Vzz_1e21_V_per_m2": 1.77, "asymmetry": 0.0, "isotope": "63Cu", "quadrupole_coupling_size_MHz": 9.41, "highest_NQR_line_MHz": 4.7}}}, "structure": {"cell": {"a": 3.817, "c": 7.615}, "sites": [["Ru", "1a", 0, 0, 0], ["Ir", "1c", 0.5, 0.5, 0], ["Ir", "1d", 0.5, 0.5, 0.5], ["Ir", "4i", 0, 0.5, 0.2479], ["Cu", "1b", 0, 0, 0.5]], "relaxed_in": "r²SCAN", "starting_structure": "a calculated one from the Alexandria database"}, "ground_state": {"method": "r²SCAN", "program": "dft", "energy_above_hull_meV_per_atom": 70, "magnetic_order": "none"}, "notes_on_the_results": {"notes": ["At Ir1, a coarser mesh of k-points changes the gradient by 7%.", "By Löwdin's projections in the DFT code, Ir1's d orbitals hold 7.84 electrons, and dxy + dx²−y² − (dxz + dyz)/2 − dz² is +0.01, with z along the axis of Vzz; Ir2's d orbitals hold 7.95 electrons, and dxy + dx²−y² − (dxz + dyz)/2 − dz² is +0.10, with z along the axis of Vzz; Ir3's d orbitals hold 7.90 electrons, and dxy + dx²−y² − (dxz + dyz)/2 − dz² is +0.05, with z along the axis of Vzz. These counts move charge from anions to cations, so they compare only between sites with like neighbours, and to about 0.03 electron. A positive imbalance makes Vzz more positive, but uneven p orbitals, which aren't counted, often outweigh it.", "The gradient at Ir1, Ir2 and Ir3 is less sure than the known error says.", "At Ru and Cu, a coarser mesh of k-points may change the gradient by up to a quarter, or by 0.04 × 10²¹ V/m² where it is small."]}, "run_times": {"this_property": ["r²SCAN single point with electric field gradients (8 atoms, 3,584 k-points): 34 s on 4 vCPUs (Intel Xeon).", "r²SCAN single point with electric field gradients on a coarser k-mesh as a check (8 atoms, 1,690 k-points): 63 s on 4 vCPUs (Intel Xeon).", "r²SCAN single point (8 atoms, 810 k-points): 43 s on 4 vCPUs (Intel Xeon).", "Together these used 9.3 vCPU-minutes."]}}